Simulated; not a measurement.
{"formula": "Cu3AuF8", "space_group": "P-1", "property": "band gap and magnetic moments under pressure", "method": {"name": "r²SCAN, from cells of slightly less and more volume with the shape and atoms relaxed, at 0 K", "program": "dft", "known_error": "In our tests of r²SCAN on nine mostly stiff crystals without moments, the gap's dE/d ln V was on average 1.0 eV from the measured one and its dE/dP 7 meV per GPa, though a soft crystal's error per GPa can be many times that, and those tests say nothing of a magnet's slopes."}, "notes": ["The slopes leave out spin–orbit coupling, which can change them.", "The remaining notes are on the crystal's structure and ground state.", "With spin–orbit coupling a gap in r²SCAN is usually too narrow, so it needn't be nearer the real one than the gap without.", "r²SCAN can choose the wrong magnetic order, or give one to a crystal that really has none."], "caution": "Some of these results are doubtful; see the notes after them.", "values": {"gap_slope_with_pressure_meV_per_GPa": -53.4, "gap_slope_with_log_volume_eV": 0.91, "least_direct_gap_slope_with_log_volume_eV": 0.94, "log_moment_slope_with_log_volume": -0.15, "hydrostatic_bulk_modulus_GPa": 17.0}, "structure": {"cell": {"a": 5.421, "b": 5.345, "c": 6.018, "alpha": 105.42, "beta": 88.33, "gamma": 106.92}, "sites": [["Cu", "1a", 0, 0, 0], ["Cu", "2i", 0.2624, 0.5321, 0.844], ["Au", "1f", -0.5, 0, 0.5], ["F", "2i", 0.164, 0.7741, 0.1053], ["F", "2i", 0.2164, 0.7715, 0.6786], ["F", "2i", 0.3009, 0.2849, 0.5689], ["F", "2i", 0.3062, 0.2942, 0.0273]], "relaxed_in": "r²SCAN", "starting_structure": "a calculated one from the Alexandria database"}, "ground_state": {"method": "r²SCAN", "program": "dft", "energy_above_hull_meV_per_atom": 63, "band_gap_eV": 1.07, "band_gap_with_spin_orbit_eV": 0.94, "magnetic_order": "antiferromagnetic"}, "notes_on_the_results": {"notes": ["With 2% less and more volume (steps of 0.02 in ln V), and the shape and atoms relaxed, in the same magnetic order, the pressure changes by +0.37 and −0.31 GPa, which is a bulk modulus of 17.0 GPa. Each 1% of volume changes a by −0.07%, b by 0.02% and c by 0.90%, and the angles too.", "The r²SCAN gap changes by −21 meV when squeezed and by +16 meV when stretched, so dE/d ln V is 0.91 eV and dE/dP is −53.4 meV per GPa.", "The least direct gap changes by −20 meV when squeezed and by +18 meV when stretched, so its dE/d ln V is 0.94 eV and its dE/dP is −55.5 meV per GPa.", "The integral of the spin density's size, which is 0.30 μB per atom, changes by +0.27% when squeezed and by −0.31% when stretched, so d ln m/d ln V is −0.15.", "A slope of under 1 eV in the volume is within the method's error, so even its sign is unsure.", "The remaining notes are on the crystal's structure and ground state.", "The crystal's relaxation moved far from the starting structure.", "The ground state's band edges weren't searched for again with spin–orbit coupling, so its gap with that may be too wide.", "Without a U, the gap in r²SCAN of a compound with moments on an open d shell can be several times too narrow."]}, "run_times": {"this_property": ["r²SCAN relaxation in a fixed cell, 11 runs (24 atoms, 144 k-points, spin-polarised): from 45 s (3 steps) to 81 s (4 steps) on 16 vCPUs, summing to 12 min.", "r²SCAN single point with band energies, 3 runs (24 atoms, 144 k-points, bands at 82 k-points, spin-polarised): 35 to 49 s each on 16 vCPUs (AMD EPYC), summing to 2.1 min.", "Together these used 3.7 vCPU-hours."]}}